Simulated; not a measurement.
{"molecule": "MoCl3Br2", "what": "The cross section and rate for the ionisation of dibromotrichloromolybdenum by electrons, with its polarisability, in the gas", "formula": "Br2Cl3Mo", "about": "Each species is calculated as one molecule in vacuum, in its lowest form found. Molecules are chosen to fill series, and some have never been made.", "series": ["The ions of MCl3Br2, in the gas", "The ions of MoCl3X2, in the gas", "The ions of MoClₙBr2, in the gas", "The ions of MoCl₅₋ₙBrₙ, in the gas", "The ions of MoCl3Brₙ, in the gas"], "method": {"structure": "The lowest form found of the neutral, a doublet, from starts that the learned potential OrbMol-v2 proposed. It was relaxed in ωB97X-D3(BJ), in PySCF.", "cross_section": "The binary-encounter-Bethe (BEB) model of Kim and Rudd (Phys. Rev. A 50, 3954), a formula with no fitted constant, on the binding and kinetic energies of Hartree–Fock orbitals from PySCF 2.15.1. Those are in def2-TZVP. The level with the largest share (79%) of the orbital that ωB97X-D3(BJ)'s ion lacks is moved to ωB97M-V's vertical ionisation energy, as is any that lies above that, and the others keep Hartree–Fock's energies, which are often too deep. The rates depend strongly on those levels, so they're rougher than the peak. It's the total over all the ions that a collision gives, but leaves out excitation followed by autoionisation. Orbitals of like energies are listed together. Atoms beyond Ne have that basis uncontracted, and SBKJC core potentials, after Huo and Kim (Chem. Phys. Lett. 319, 576). Ionisation from those cores is left out.", "on_G₀W₀'s_levels": "The same sum, on ωB97X-D3(BJ)'s orbitals in that basis, with their binding energies from PySCF's G₀W₀ (density-fitted, by analytic continuation), and with no level moved. Each estimates a band of the photoelectron spectrum, without spin–orbit coupling, though beyond about 20 eV a real band often breaks up into satellites. Levels that DFT puts deeper than 40 eV only keep DFT's energies, and are marked so. A level's make-up is Löwdin's, in the free atoms' orbitals. Each spin has levels of its own, which only roughly stand for the ion's multiplets.", "dipole_and_polarisability": "ωB97M-V without its VV10 term, in PySCF, with all electrons in x2c-TZVPPall and diffuse functions. The polarisability is the electronic part alone, from the dipole in small static fields."}, "checks_against_measurements": ["On 1 measured peak cross section of a transition metal's compound, BEB on Hartree–Fock's levels is off by 0.30 Å² (2.0%), but that is too few to judge. BEB on G₀W₀'s levels is off by 9.7%.", "The rates, and the cross sections away from the peak, aren't checked.", "On 23 measured first photoelectron bands of transition metals' compounds (mostly closed shells), G₀W₀ is off by a mean of 0.25 eV (2.6%) and at most 0.7 eV, which passes the limit of 5% that was set beforehand. Their deeper levels aren't checked.", "On 16 measured polarisabilities (of hydrides, halides, three metallocenes and OsO4), ωB97M-V is off by a mean of 0.31 Å³ (3.6%), which passes the limit of 6% that was set beforehand, as do its trends. It had no case like this one, so this counts as unchecked."], "doubts": ["Some of these results are doubtful; see the notes after them."], "vertical_ionisation_energy_eV": {"ωB97M-V": 9.38, "PBE0-D3(BJ)": 9.04, "r²SCAN-D4": 8.68, "B2GP-PLYP-D3(BJ)": 8.64, "CCSD(T)": 8.97}, "Hartree–Fock_orbitals_[binding_eV,kinetic_eV,electrons]": [[11.1, 23.1, 1], [11.4, 22.1, 2], [11.7, 21.9, 2], [12.0, 19.9, 2], [12.0, 21.7, 1], [12.0, 39.5, 1, "moved to the ionisation energy"], [12.5, 22.9, 1], [12.7, 25.4, 3], [13.6, 19.8, 2], [14.1, 23.2, 4], [14.6, 19.6, 1], [14.7, 24.0, 2], [15.4, 23.7, 2], [15.6, 23.5, 1], [15.7, 27.0, 2], [16.0, 27.2, 1], [16.6, 30.8, 2], [17.4, 41.6, 1], [28.6, 14.8, 4], [29.3, 16.2, 2], [30.0, 14.9, 2], [31.2, 16.2, 2], [54.3, 50.7, 2], [56.1, 50.6, 2], [57.4, 50.6, 2], [86.7, 33.4, 1], [88.5, 33.2, 1]], "BEB_cross_section_Å²": {"10 eV": 0.0412, "12 eV": 0.338, "15 eV": 2.54, "20 eV": 7.64, "30 eV": 14.2, "50 eV": 19.3, "70 eV": 20.1, "100 eV": 19.3, "200 eV": 15.0, "500 eV": 8.63, "1000 eV": 5.19}, "its_peak": {"eV": 70, "Å²": 20.1}, "BEB_rate_coefficient_for_Maxwellian_electrons_m³_per_s": {"kT = 2 eV": {"value": 3.7e-16, "with_the_methods'_highest_and_lowest_ionisation_energies": [3.7e-16, 4.2e-16]}, "kT = 3 eV": {"value": 3.6e-15, "with_the_methods'_highest_and_lowest_ionisation_energies": [3.6e-15, 3.8e-15]}, "kT = 5 eV": {"value": 2.6e-14, "with_the_methods'_highest_and_lowest_ionisation_energies": [2.6e-14, 2.7e-14]}, "kT = 10 eV": {"value": 1.4e-13, "with_the_methods'_highest_and_lowest_ionisation_energies": [1.4e-13, 1.4e-13]}}, "on_G₀W₀'s_levels": {"G₀W₀_levels_[binding_eV,kinetic_eV,electrons,make-up]": [[9.4, 45.9, 1, "46% Mo 4d, 28% Br 4p"], [10.2, 23.4, 1, "61% Br 4p, 39% Cl 3p"], [10.5, 23.0, 2, "65% Br 4p, 34% Cl 3p"], [10.7, 22.1, 1, "74% Br 4p, 24% Cl 3p"], [11.0, 22.4, 2, "51% Cl 3p, 48% Br 4p"], [11.1, 21.0, 2, "72% Br 4p, 27% Cl 3p"], [11.4, 22.4, 1, "51% Cl 3p, 45% Br 4p"], [11.7, 25.5, 3, "90% Cl 3p"], [12.4, 19.8, 2, "52% Cl 3p, 41% Br 4p"], [12.9, 23.3, 4, "65% Cl 3p, 30% Br 4p"], [13.3, 21.1, 1, "46% Cl 3p, 30% Br 4p"], [13.4, 24.7, 2, "69% Br 4p, 22% Mo 4d"], [14.0, 26.0, 4, "58% Cl 3p, 30% Mo 4d"], [14.0, 30.7, 1, "52% Mo 4d, 29% Cl 3p"], [14.3, 27.8, 2, "73% Cl 3p"], [14.9, 31.6, 2, "66% Cl 3p, 26% Mo 4d"], [24.3, 15.2, 4, "82% Br 4s"], [24.6, 16.2, 2, "98% Cl 3s"], [25.1, 14.7, 2, "65% Cl 3s"], [26.1, 16.3, 2, "87% Cl 3s"], [48.6, 50.4, 2, "98% Mo 4p", "DFT's"], [49.7, 50.4, 4, "98% Mo 4p", "DFT's"], [76.6, 33.4, 2, "98% Mo 4s", "DFT's"]], "BEB_cross_section_Å²": {"10 eV": 0.0373, "12 eV": 0.934, "15 eV": 4.35, "20 eV": 10.5, "30 eV": 17.9, "50 eV": 23.1, "70 eV": 23.8, "100 eV": 22.5, "200 eV": 17.2, "500 eV": 9.79, "1000 eV": 5.86}, "its_peak": {"eV": 66, "Å²": 23.8}, "BEB_rate_coefficient_for_Maxwellian_electrons_m³_per_s": {"kT = 2 eV": 6.4e-16, "kT = 3 eV": 5.5e-15, "kT = 5 eV": 3.6e-14, "kT = 10 eV": 1.8e-13}, "agreement": "Its first level, at 9.38 eV, is within 1% of ωB97M-V's vertical ionisation energy. Its peak is 18% above that on Hartree–Fock's levels, and its rate at kT = 3 eV is 55% above theirs."}, "in_ωB97M-V": {"dipole_moment_D": 1.15, "mean_polarisability_Å³": 20.5}, "atoms_in_ωB97X-D3(BJ)_Å": "Mo 0.000 0.000 0.000; Cl 2.109 0.658 -0.538; Cl -0.932 0.469 -1.913; Cl -1.863 -0.783 1.042; Br 0.031 1.720 1.645; Br 0.901 -2.187 0.266", "notes_on_the_results": {"doubts": ["ωB97M-V is 0.41 eV from CCSD(T) for the vertical ionisation energy, so the main value is unsure.", "CCSD(T) is unsure, since its triples move it by 0.62 eV for the vertical ionisation energy."]}, "run_times": ["ωB97X-D3(BJ) relaxations of a neutral species, with its vibrations, and its single points in four functionals and with spin–orbit coupling, and its ions at that structure, its Hartree–Fock orbitals and its dipole in small fields, in PySCF (6 atoms): 4,297 s on 8 vCPUs (AMD EPYC).", "ωB97X-D3(BJ) single points of a neutral and its cation, with the neutral's Hartree–Fock orbitals and G0W0 levels, in PySCF (6 atoms): 314 s on 8 vCPUs (Intel Xeon)."]}